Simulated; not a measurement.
{"formula": "SrCaGa2N2", "space_group": "P4mm", "property": "plasma frequency and Fermi velocity", "method": {"name": "r²SCAN", "program": "The DFT code and BoltzTraP2 26.3.1", "known_error": "In our tests on 28 metals, its plasma frequencies missed the measured ones by 13% in the median and were mostly too high, most of all in the magnets Fe and FeSn, at 1.7 and 2.6 times the measured."}, "notes": ["BoltzTraP2 interpolated the bands from 192 irreducible k-points. The sums over the Fermi surface are at 300 K, without spin–orbit coupling. The plasma frequency is Drude's, unscreened. All electrons are taken to have one mean free path λ, which isn't calculated. Correlations that make electrons heavier are left out."], "structure": {"cell": {"a": 3.691, "c": 7.627}, "sites": [["Sr", "1a", 0, 0, 0], ["Ca", "1b", 0.5, 0.5, 0.3066], ["Ga", "1a", 0, 0, 0.5709], ["Ga", "1b", 0.5, 0.5, 0.7326], ["N", "1a", 0, 0, 0.3299], ["N", "1b", 0.5, 0.5, 0.9745]], "relaxed_in": "r²SCAN", "starting_structure": "a calculated one from the Open Quantum Materials Database"}, "values": {"plasma_frequency_eV": 3.66, "rms_fermi_velocity_1e5_m_per_s": 7.26, "resistivity_times_mean_free_path_1e-16_ohm_m2": 28.7, "lowest_plasma_frequency_eV": 1.95, "highest_plasma_frequency_eV": 4.26, "resistivity_times_mean_free_path_along_best_axis_1e-16_ohm_m2": 22.1, "resistivity_times_mean_free_path_along_worst_axis_1e-16_ohm_m2": 71.4}, "ground_state": {"method": "r²SCAN", "program": "dft", "energy_above_hull_meV_per_atom": 50, "magnetic_order": "none"}, "notes_on_the_results": {"notes": ["The plasma frequency is 4.26 eV in the ab plane and 1.95 along c, with a root mean square of 3.66. On their own k-mesh, these sums have 0.17 states per eV and atom at the Fermi level.", "The resistivity times λ is 22.1 × 10⁻¹⁶ Ω m² in the ab plane and 71.4 along c, with a harmonic mean of 28.7."]}, "run_times": {"this_property": ["r²SCAN single point with band energies, 3 runs (6 atoms, 432 k-points): from 15 s (bands at 75 k-points) to 24 s (bands at 192 k-points) on 4 vCPUs (AMD EPYC), summing to 62 s.", "BoltzTraP2, band interpolation and Boltzmann transport, 2 runs (6 atoms, 3 bands): 4 s (75 irreducible k-points) and 4 s (192 irreducible k-points) on 4 vCPUs (AMD EPYC).", "Together these used 4.7 vCPU-minutes."]}}